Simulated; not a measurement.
{"formula": "Ag2TeO4", "space_group": "Fddd", "property": "optical response and colour of a metal", "method": {"name": "r²SCAN", "program": "dft", "known_error": "In our tests on 21 metals, its reflectance near 633 nm missed the measured one by 4 percentage points in the median, but by 19 to 28 in copper, TiN and AuAl₂, and in an earlier test by 38 in VN."}, "notes": ["The spectrum is that of independent particles, without local fields or spin–orbit coupling. The free electrons' damping isn't calculated, but taken as 0.1 eV. The transitions between bands are smeared by 0.1 eV, and their lifetimes, which would smooth peaks and dips, are left out.", "A reflectance is a flat surface's at normal incidence, and the colour is that of its mirror reflection in daylight. They and ε are means over polarisations. The film is free-standing and has that mean ε, and the sunlight is AM1.5G. The sphere is far smaller than the wavelength, and a value for a range is a mean over photon energy.", "r²SCAN puts the filled d bands of Ag too high, so any transitions from them begin too low, in a true metal by some tenths of an eV.", "The remaining notes are on the crystal's structure and ground state.", "The crystal's relaxation began in space group C2/c with 14 atoms in the primitive cell, and ended within 0.03 Å of the higher symmetry of space group Fddd.", "A real form can lie above another if it is made at high pressure or temperature. DFT can also misrank two forms, as r²SCAN puts rutile above anatase, and hcp Co above bcc.", "r²SCAN puts Cu's and Ag's filled d levels too high, so such a compound's gap is typically 0.8 to 1.5 eV too narrow, and can close."], "caution": "Some of these results are doubtful; see the notes after them.", "values": {"unscreened_plasma_energy_of_free_electrons_eV": null, "polarisation_of_plasmon_and_onset": "none, as they are those of the mean ε", "lowest_plasmon_eV": null, "interband_onset_eV": null, "reflectance_percent": {"450 nm": 17, "550 nm": 19, "633 nm": 19, "650 nm": 19}, "permittivity_at_633_nm": {"ε1": 5.5, "ε2": 2.5}, "interband_ε2": {"0.5 eV": 1.6, "0.75 eV": 1.4, "1 eV": 1.4, "1.25 eV": 1.5, "1.5 eV": 1.7, "2 eV": 2.5, "3 eV": 1.9, "5 eV": 2.4}, "colour_CIELAB": {"L*": 51, "a*": -3, "b*": 5, "C*": 6}, "sunlight_absorbed_by_an_opaque_piece_percent": 82, "daylight_through_a_10_nm_film_percent": 72, "width_of_hyperbolic_range_eV": 0.0, "absorption_of_a_small_sphere_in_water_um2_per_um3": {"400 to 700 nm": 10, "700 to 1350 nm": 2.6}, "mean_interband_ε2_from_800_to_2500_nm": 1.5}, "structure": {"origin_choice": 2, "cell": {"a": 6.515, "b": 10.225, "c": 12.964}, "sites": [["Ag", "16f", 0.125, 0.4704, 0.125], ["Te", "8a", 0.125, 0.125, 0.125], ["O", "32h", 0.0337, 0.2656, 0.4538]], "relaxed_in": "r²SCAN", "starting_structure": "a calculated one from the Materials Project"}, "ground_state": {"method": "r²SCAN", "program": "dft", "energy_above_hull_meV_per_atom": 120, "magnetic_order": "none"}, "notes_on_the_results": {"notes": ["In this method it is a semimetal, whose few free carriers depend on how the Fermi level is smeared. Their plasma energy comes out about 0.3 eV (0.3 along a, 0.3 along b and 0.4 along c), which is too rough to count as a value, and the plasmon gets none either.", "Up to 8 eV, the mean ε₂ of the transitions between bands has local peaks of 3.4 at 2.6 eV and 3.4 at 6.2 eV. It is already over 1 at 0.3 eV, the lowest energy that is looked at, so no onset is given.", "At 633 nm, depending on the polarisation, it reflects 19% along a, 17% along b and 22% along c, a contrast of 5 points.", "Between 0.5 and 5 eV, a small sphere of it in water absorbs with its most prominent peak at 2.74 eV, where its cross-section for each volume is 17 μm² per μm³ and ε is 2.2 + 3.3i for the polarisation that absorbs most. The sphere's plasmon needs ε₁ near −3.5 and a small ε₂.", "The remaining notes are on the crystal's structure and ground state.", "The crystal lies 120 meV per atom above another structure of this formula, one from the Materials Project in space group C2/c."]}, "run_times": {"this_property": ["r²SCAN single point with independent-particle optics (14 atoms, 294 k-points, 145 bands, k·p interpolation between the k-points): 1.7 min on 16 vCPUs (Intel Xeon)."]}}